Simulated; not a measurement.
{"formula": "SrTaO2N", "space_group": "Cc", "property": "Bader charges", "method": {"name": "r²SCAN, with Bader's analysis of the density", "program": "our DFT code", "known_error": "In our tests on over 100 crystals, our DFT code's and VASP's mean charges of an element differed by 0.01 e in the median, and by about 0.3 e at most, in perchlorates, where our DFT code's match a calculation with all the electrons."}, "notes": ["A Bader charge is not an oxidation state: in a salt it's usually smaller, and in an alloy it also counts how the atoms share the space.", "Our own script averages the atoms' charges, and gives any maximum of the density on a bond between two like atoms of a non-metal or metalloid to those atoms.", "The values leave out spin–orbit coupling.", "The remaining notes are on the crystal's structure and ground state.", "The gap in r²SCAN is typically 20 to 30% too narrow, by our tests."], "structure": {"cell": {"a": 9.792, "b": 5.763, "c": 5.744, "beta": 125.68}, "sites": [["Sr", "4a", 0, 0.2493, 0], ["Ta", "4a", 0.2479, 0.2666, 0.7511], ["O", "4a", 0.2151, 0.0046, 0.4352], ["O", "4a", 0.4929, 0.1993, 0.971], ["N", "4a", 0.267, 0.4959, 0.0048]], "relaxed_in": "r²SCAN", "starting_structure": "a calculated one from the Open Quantum Materials Database"}, "values": {"mean_charges_e": {"Sr": 1.6, "Ta": 2.81, "O": -1.38, "N": -1.65}, "mean_basin_volumes_Å3": {"Sr": 16.0, "Ta": 9.4, "O": 13.1, "N": 14.2}}, "ground_state": {"method": "r²SCAN", "program": "our DFT code", "energy_above_hull_meV_per_atom": 0, "magnetic_order": "none"}, "notes_on_the_results": {"notes": ["The remaining notes are on the crystal's structure and ground state.", "The crystal's relaxation began in space group P1 with 10 atoms in the primitive cell, and ended within 0.03 Å of the higher symmetry of space group Cc."]}, "run_times": {"this_property": ["Our DFT code, r²SCAN single point with Bader charges (10 atoms, 7×7×7 k-mesh): 16 s on 16 vCPUs (AMD EPYC)."]}}